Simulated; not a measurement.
{"formula": "ScIr2Zn", "space_group": "P4/mmm", "property": "relaxed structure and formation energy", "method": {"name": "r²SCAN", "program": "our DFT code", "known_error": "On alloys and other crystals with few anions or none in our tests, it missed measured formation enthalpies by 0.05 eV per atom and volumes by 1.5% on average. Its competing phases and elements may have used any of our builds. Put on one zero, their energies agreed within 0.13 meV per atom in nine of ten, but about one magnetic run in fifty ended in another state."}, "notes": ["A learned potential took the relaxation's first steps, and DFT finished it. No distortion of lower symmetry was looked for, except any that an order of spins or orbitals brings, so the crystal may be unstable against one.", "The values with spin–orbit coupling rest on a further run, with no atom moved. All the others leave it out. In our tests on six compounds, our DFT code and VASP differed by 0.01 eV per atom on average in the coupling's effect on the formation energy.", "The hull is built from a list of measured and predicted phases of these elements, in the same method. Most of those were relaxed by a learned potential and then loosely by DFT, which in a few left the potential's cell as it was.", "In our tests the cohesive energies of 22 transition metals missed by 0.4 eV per atom on average, and a compound carries its elements' errors in proportion.", "The states at the Fermi level are averaged over about 0.1 eV.", "The formation energy is relative to hcp Sc (ferromagnetic in r²SCAN, unlike the real metal; the moments lower that metal by about 40 meV per Sc atom), fcc Ir and hcp Zn."], "values": {"formation_energy_eV_per_atom": -0.688, "energy_above_hull_meV_per_atom": 25, "cohesive_energy_eV_per_atom": 5.62, "band_gap_eV": 0.0, "states_at_fermi_level_per_eV_per_atom": 0.3, "unenhanced_sommerfeld_coefficient_mJ_per_K2_per_mol_of_atoms": 0.7, "density_g_per_cm3": 13.68, "volume_Å3_per_atom": 15.01, "magnetic_order": "none", "formation_energy_with_spin_orbit_eV_per_atom": -0.665, "band_gap_with_spin_orbit_eV": 0.0, "states_at_fermi_level_with_spin_orbit_per_eV_per_atom": 0.31, "dimensions_of_bonding": 3, "is_polar": false, "nearest_neighbours_Å": {"Ir–Zn": 2.64, "Sc–Ir": 2.75}, "neighbours": {"Sc": "8 Ir at 2.75 Å, 2 Zn at 3.04 Å and 4 Sc at 3.14 Å", "Ir": "4 Zn at 2.64 Å, 4 Sc at 2.75 Å and 5 Ir (1 at 2.84 and 4 at 3.14 Å)", "Zn": "8 Ir at 2.64 Å and 2 Sc at 3.04 Å"}, "shortest_distances_of_other_pairs_Å": {"Zn–Zn": 3.14}, "lowest_mixture_of_other_formulas": [{"formula": "ScIr2", "space_group": "P6_3/mmc", "share_of_atoms": 0.417, "formation_energy_eV_per_atom": -0.848, "structure_is_from": "OQMD"}, {"formula": "Ir4Zn9", "space_group": "I4/mmm", "share_of_atoms": 0.361, "formation_energy_eV_per_atom": -0.305, "structure_is_from": "our own calculations"}, {"formula": "ScIr", "space_group": "Pm-3m", "share_of_atoms": 0.222, "formation_energy_eV_per_atom": -1.122, "structure_is_from": "the Materials Project"}], "energy_above_that_mixture_meV_per_atom": 25}, "structure": {"cell": {"a": 3.143, "c": 6.08}, "sites": [["Sc", "1a", 0, 0, 0], ["Ir", "2h", 0.5, 0.5, 0.2663], ["Zn", "1b", 0, 0, 0.5]], "relaxed_in": "r²SCAN", "before_relaxation": {"source": "a calculated one from the Alexandria database", "space_group": "P4/mmm", "cell": {"a": 3.172, "c": 6.117}, "sites": [["Sc", "1a", 0, 0, 0], ["Ir", "2h", 0.5, 0.5, 0.2647], ["Zn", "1b", 0, 0, 0.5]]}}, "notes_on_the_results": {"notes": ["The ScIr₂ in the mixture lies 37 meV per atom below a measured form, which is in space group Fd-3m (COD 2310175).", "Another structure of this formula, one built by analogy with a form of ScRh₂Zn, in space group Fm-3m, lies 28 meV per atom above the crystal.", "No lower state came from starting with parallel spins."]}, "run_times": {"relaxation_and_ground_state": ["The learned potential PET-MAD, first guess at the structure, which DFT may not use (4 atoms): 11 s on 4 vCPUs (AMD EPYC).", "Our DFT code, r²SCAN single point, 4 runs (4 atoms): from 5 s (512 k-points, light settings) to 8 s (512 k-points, spin-polarised, light settings) on 4 vCPUs, summing to 26 s.", "Our DFT code, r²SCAN relaxation (4 atoms, 576 k-points, 4 steps): 10 s on 4 vCPUs (AMD EPYC).", "Our DFT code, r²SCAN relaxation (4 atoms, 3,388 k-points, 5 steps): 12 s on 16 vCPUs (AMD EPYC).", "Our DFT code, r²SCAN single point with band energies (4 atoms, 810 k-points, bands at 325 k-points): 9 s on 4 vCPUs (AMD EPYC).", "Our DFT code, r²SCAN single point with density of states (4 atoms, 2,250 k-points): 16 s on 4 vCPUs (AMD EPYC).", "Our DFT code, r²SCAN+SOC single point with density of states (4 atoms, 2,250 k-points): 16 s on 16 vCPUs (AMD EPYC).", "Together these used 12 vCPU-minutes."]}}